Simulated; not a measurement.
{"formula": "YTaC2", "space_group": "Pnma", "property": "orbital make-up of the electronic states", "method": {"name": "r²SCAN, with Löwdin's projections of the states", "program": "our DFT code", "known_error": "In our tests on 61 crystals, our DFT code and VASP agreed within 0.05 eV on a centre and 1 point on a share nine times in ten, but another choice of orbitals often changes a share by 10 to 60% of itself, and typically moves a centre by 0.1 eV, or by 0.3 for an early metal's d and 0.7 for a metal's p."}, "notes": ["Our DFT code projects the states on free atoms' orbitals, made orthogonal by Löwdin's method, and our own script averages over energy, so counts and shares are approximate.", "A shell's centre is the mean energy of the middle 80% of its filled states, over all its element's atoms, and its marks are the means around their 10% and 90% points. Its count includes its share of the bonds, so a formally empty shell has one too.", "Energies are from the Fermi level, and states are counted down to −17 eV. A shell may have gaps between its marks, so its centre is a mean and needn't be a level. Weight in a distant band can pull a mark far out, and the centre too.", "Densities of states are of both spins, and are converged to about 5%, except beside narrow peaks and in dips. Those at the Fermi level are averaged over about 0.1 eV, so beside a steep edge they take in its tail.", "The rest of the states lies in shells that aren't named, such as most elements' outer s, or in no orbital, as between the atoms. Most metals' empty p shells aren't projected on, so their neighbours' counts and shares take in part of that weight.", "The d shell of Y is wide enough to take in part of the neighbours' states, so its weight in the filled states and at the Fermi level can be too high.", "These states are calculated without spin–orbit coupling, which would split Ta 5d."], "values": {"filled_shells": {"Y 4d": {"electrons_per_atom": 1.9, "centre_eV": null, "lower_mark_eV": null, "upper_mark_eV": -1.0}, "Ta 5d": {"electrons_per_atom": 3.6, "centre_eV": null, "lower_mark_eV": null, "upper_mark_eV": -1.5}, "C 2p": {"electrons_per_atom": 3.3, "centre_eV": -3.01, "lower_mark_eV": -4.8, "upper_mark_eV": -1.2}}, "states_at_the_fermi_level_per_eV_per_atom": 0.24, "mean_states_per_eV_per_atom_in_ranges_from_the_fermi_level": {"−1.5 to 0 eV": 0.3, "−0.3 to 0 eV": 0.2, "0 to 0.3 eV": 0.34, "0 to 1.5 eV": 0.31}, "shares_at_the_fermi_level_percent": {"C 2p": 34, "Ta 5d": 33, "Y 4d": 28, "the rest": 5}, "states_at_the_fermi_level_per_eV_per_atom_of_its_element": {"Y 4d": 0.27, "Ta 5d": 0.32, "C 2p": 0.17}}, "structure": {"cell": {"a": 5.752, "b": 3.5, "c": 11.032}, "sites": [["Y", "4c", 0.0854, 0.25, 0.14], ["Ta", "4c", 0.4045, 0.25, 0.8924], ["C", "4c", 0.1488, 0.25, 0.7523], ["C", "4c", 0.2193, 0.25, 0.4816]], "relaxed_in": "r²SCAN", "starting_structure": "a calculated one from the Alexandria database"}, "ground_state": {"method": "r²SCAN", "program": "our DFT code", "energy_above_hull_meV_per_atom": 33, "magnetic_order": "none"}, "notes_on_the_results": {"notes": ["Part of Y 4d lies far down, among the s bands, which pull its lower mark down to −10.4 eV, and can pull its centre too, which comes out at −3.68 eV, so neither is given as a value.", "Part of Ta 5d lies far down, among the s bands, which pull its lower mark down to −9.6 eV, and can pull its centre too, which comes out at −3.97 eV, so neither is given as a value.", "Within 1.5 eV of the Fermi level the density of states, per eV and atom and averaged over about 0.1 eV, is highest (0.55) at −1.20 eV. Within 1.5 eV of the Fermi level it is lowest (0.15) at −0.60 eV.", "The remaining notes are on the crystal's structure and ground state.", "The crystal lies 33 meV per atom above another structure of this formula, one from Alexandria in space group R-3m."]}, "run_times": {"this_property": ["Our DFT code, r²SCAN single point with density of states (16 atoms, 240 k-points, 1,368-point k-mesh for the density of states): 27 s on 16 vCPUs (AMD EPYC)."]}}